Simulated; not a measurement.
{"material": "amorphous Sc₀.₆Ga₀.₄O₁.₅ on GaN", "family": "amorphous insulators on GaN and silicon carbide", "design": {"channel": "GaN", "host": "Sc", "guest": "Ga", "share": 0.4, "nitrogen": 0}, "what": "one cell of amorphous Sc₀.₆Ga₀.₄O₁.₅", "formula": "Ga18Sc28O69", "method": "Quenched from the melt with the learned potential PET-MAD, which also gave the vibrations, and relaxed with its cell in r²SCAN (our DFT code). The gap with vibrations is from one snapshot, so its difference from the gap at rest is noisy. A gap is at Γ. It passes over one filled level for every 20 anions, and up to as many empty ones that are spread over fewer than ten atoms. The optical permittivity is from r²SCAN in VASP.", "check_against_measurements": {"summary": "Barriers for holes were compared with 18 photoemission values from three groups, mostly of simple oxides on GaN. A change of insulator within one group's values was 0.63 eV off, against 1.03 eV for predicting no change, but among the metal oxides alone it was hardly better than predicting no change. Barriers for electrons failed the same check (1.6 eV off, no better than no change), and oxynitrides, the interface's own dipole and the other properties are unchecked.", "properties": {"barrier for holes": {"bar": "missed, with an error in a change of 0.63 eV, where 0.5 was allowed and predicting no change gives 1.03", "least_change_taken_as_resolved": "0.65 eV"}}, "failed": {"barrier for electrons": "an error in a change of 1.63 eV, against a bar of 0.50 and 1.60 for predicting no change"}}, "known_limit": "Against 12 measured cases on GaN and SiC, ten of this method's conduction edges were within about 0.8 eV, as often high as low. MgO's was about 3 eV too low, and that of an oxide of Al and Ti 1.5 eV too high. So a change in the barrier for electrons between insulators was no better than predicting none.", "caveats": ["By our own rule, a cell is partly crystallised if its cations' strongest Bragg peak is over half a perfect crystal's. Glassy ones have 0.15 to 0.4 of it, and some lie between.", "The hybrid's gaps of these glasses can miss those of real films by about 2 eV either way. Silica's is 9.9 eV against a measured 8.9 (Afanas'ev and Stesmans, 2000), and MgO's barriers on GaN are 2.3 eV for holes and 0.1 for electrons, against a measured 1.2 and 2.8 (Supardan and colleagues, 2019)."], "quench_ps": 14.4, "partly_crystallised": false, "density_g_cm3": 4.158, "optical_permittivity_zz": 3.825, "gap_ev": {"r2scan": 3.684, "hse06": 4.763, "dielectric_dependent_pbe0": 5.613, "dielectric_dependent_pbe0_with_vibrations": 5.307}, "cations": {"Ga": {"anions_around": 4.278, "median_bond_angstrom": 1.874}, "Sc": {"anions_around": 5.929, "median_bond_angstrom": 2.106}}, "largest_force_left_ev_angstrom": 0.025, "structure_from_learned_potential": {"lattice_angstrom": [[11.325, 0.0, 0.0], [0.0, 11.325, 0.0], [0.0, 0.0, 11.325]], "sites_fractional": [["O", 0.1439, 0.9136, 0.8369], ["Ga", 0.6831, 0.9533, 0.1654], ["O", 0.7994, 0.9462, 0.5696], ["O", 0.283, 0.1273, 0.7673], ["Sc", 0.198, 0.4717, 0.7348], ["O", 0.1806, 0.503, 0.9143], ["Sc", 0.0121, 0.5919, 0.9096], ["Sc", 0.5644, 0.5228, 0.0487], ["Sc", 0.5097, 0.4894, 0.7788], ["O", 0.7183, 0.2517, 0.2452], ["O", 0.8048, 0.4758, 0.5465], ["Ga", 0.8615, 0.2267, 0.3303], ["O", 0.0163, 0.4777, 0.7452], ["Sc", 0.7982, 0.4293, 0.9479], ["O", 0.9627, 0.4491, 0.9993], ["Sc", 0.3818, 0.6309, 0.3218], ["Ga", 0.4963, 0.7506, 0.8636], ["Sc", 0.2946, 0.5874, 0.0538], ["O", 0.1255, 0.7228, 0.002], ["Sc", 0.1802, 0.1511, 0.6279], ["O", 0.5234, 0.3175, 0.1123], ["O", 0.0477, 0.899, 0.5418], ["O", 0.8202, 0.5616, 0.8217], ["O", 0.7366, 0.0706, 0.8085], ["O", 0.0698, 0.2369, 0.8669], ["Sc", 0.6304, 0.1069, 0.4617], ["O", 0.5999, 0.4381, 0.6336], ["O", 0.1992, 0.6962, 0.7417], ["Sc", 0.0672, 0.8103, 0.6966], ["O", 0.0799, 0.3176, 0.1639], ["O", 0.3039, 0.2546, 0.2962], ["Sc", 0.0096, 0.0124, 0.1848], ["O", 0.826, 0.3149, 0.7366], ["O", 0.9576, 0.7542, 0.817], ["O", 0.6258, 0.0758, 0.0422], ["O", 0.0975, 0.4466, 0.3961], ["O", 0.3083, 0.734, 0.1818], ["Ga", 0.654, 0.8079, 0.3483], ["Sc", 0.2398, 0.3882, 0.4793], ["O", 0.2748, 0.2673, 0.0193], ["O", 0.3619, 0.7348, 0.9514], ["Sc", 0.769, 0.7267, 0.8818], ["Sc", 0.1079, 0.3555, 0.9888], ["O", 0.1852, 0.7083, 0.3881], ["Ga", 0.0424, 0.4584, 0.2411], ["Ga", 0.3451, 0.1403, 0.4077], ["Sc", 0.6721, 0.2317, 0.8171], ["O", 0.1653, 0.9081, 0.2553], ["O", 0.4597, 0.6567, 0.7363], ["O", 0.1651, 0.5472, 0.1671], ["O", 0.3193, 0.8437, 0.549], ["Ga", 0.9927, 0.287, 0.7292], ["O", 0.3713, 0.9858, 0.352], ["O", 0.4966, 0.2136, 0.871], ["Sc", 0.1919, 0.9058, 0.4289], ["Ga", 0.4499, 0.8905, 0.4642], ["O", 0.5488, 0.9743, 0.5596], ["O", 0.3656, 0.3947, 0.7334], ["O", 0.8949, 0.3855, 0.2978], ["O", 0.492, 0.7881, 0.3411], ["Ga", 0.7439, 0.4211, 0.2559], ["Ga", 0.2261, 0.781, 0.8844], ["O", 0.7302, 0.7824, 0.2077], ["Ga", 0.6598, 0.2244, 0.0969], ["Sc", 0.4711, 0.3563, 0.294], ["O", 0.1371, 0.3257, 0.6362], ["O", 0.3642, 0.4599, 0.3813], ["O", 0.6088, 0.2029, 0.6428], ["O", 0.4431, 0.5441, 0.1762], ["Sc", 0.0648, 0.606, 0.4557], ["O", 0.9987, 0.1399, 0.6459], ["Sc", 0.3577, 0.9035, 0.1814], ["O", 0.5073, 0.1999, 0.3853], ["Sc", 0.9823, 0.8467, 0.9713], ["Ga", 0.4964, 0.9892, 0.982], ["O", 0.7731, 0.248, 0.9788], ["Sc", 0.6589, 0.9528, 0.708], ["O", 0.7853, 0.2112, 0.4805], ["O", 0.8245, 0.0374, 0.1484], ["O", 0.9982, 0.0215, 0.9852], ["Sc", 0.6226, 0.5548, 0.502], ["O", 0.3375, 0.9958, 0.0141], ["Ga", 0.8823, 0.5379, 0.6735], ["Ga", 0.2129, 0.2258, 0.1715], ["O", 0.8841, 0.6717, 0.0198], ["Ga", 0.8712, 0.7112, 0.1759], ["O", 0.417, 0.4786, 0.9531], ["Ga", 0.7313, 0.3297, 0.5948], ["O", 0.943, 0.68, 0.5904], ["O", 0.6206, 0.4593, 0.3518], ["O", 0.9701, 0.6241, 0.2785], ["O", 0.1918, 0.0789, 0.4662], ["Sc", 0.1284, 0.733, 0.2086], ["O", 0.1528, 0.0922, 0.1154], ["O", 0.5342, 0.9081, 0.8429], ["Sc", 0.9395, 0.043, 0.518], ["O", 0.8034, 0.884, 0.954], ["O", 0.215, 0.5462, 0.57], ["O", 0.6082, 0.6626, 0.9415], ["O", 0.3322, 0.2345, 0.5458], ["Sc", 0.1835, 0.0792, 0.9291], ["O", 0.9787, 0.8365, 0.1581], ["O", 0.716, 0.7139, 0.4641], ["Ga", 0.4233, 0.3139, 0.9764], ["O", 0.9595, 0.1008, 0.3435], ["O", 0.6617, 0.9734, 0.3352], ["Ga", 0.8086, 0.7823, 0.5801], ["O", 0.7282, 0.4826, 0.1092], ["O", 0.6278, 0.4131, 0.8908], ["O", 0.4627, 0.6298, 0.4941], ["Sc", 0.4197, 0.227, 0.7037], ["O", 0.7158, 0.7816, 0.7159], ["Sc", 0.8245, 0.0585, 0.9681], ["Sc", 0.3389, 0.6779, 0.607], ["O", 0.5288, 0.8971, 0.1197]]}, "structure_after_r2scan": {"lattice_angstrom": [[11.329, 0.075, 0.052], [0.075, 11.337, 0.011], [0.052, 0.011, 11.25]], "sites_fractional": [["O", 0.146, 0.9141, 0.8336], ["Ga", 0.6869, 0.95, 0.1601], ["O", 0.7988, 0.9483, 0.5657], ["O", 0.2838, 0.125, 0.7709], ["Sc", 0.1985, 0.4673, 0.7341], ["O", 0.1792, 0.5017, 0.9138], ["Sc", 0.0121, 0.5915, 0.9083], ["Sc", 0.5649, 0.5224, 0.0471], ["Sc", 0.5084, 0.4881, 0.7775], ["O", 0.7206, 0.2536, 0.2466], ["O", 0.8038, 0.4777, 0.5476], ["Ga", 0.8634, 0.231, 0.3316], ["O", 0.0151, 0.4769, 0.7432], ["Sc", 0.7992, 0.4254, 0.9416], ["O", 0.9613, 0.4492, 0.9974], ["Sc", 0.38, 0.6304, 0.3213], ["Ga", 0.4966, 0.7518, 0.8605], ["Sc", 0.2943, 0.5857, 0.0519], ["O", 0.1264, 0.7226, 0.0017], ["Sc", 0.1806, 0.1481, 0.6309], ["O", 0.5261, 0.3167, 0.1129], ["O", 0.0472, 0.9003, 0.5412], ["O", 0.8195, 0.5645, 0.822], ["O", 0.7393, 0.069, 0.8087], ["O", 0.0715, 0.2375, 0.8677], ["Sc", 0.6313, 0.1067, 0.4571], ["O", 0.5986, 0.4347, 0.6305], ["O", 0.1961, 0.6947, 0.7407], ["Sc", 0.066, 0.8121, 0.697], ["O", 0.076, 0.3181, 0.1678], ["O", 0.298, 0.2592, 0.3038], ["Sc", 0.0106, 0.0132, 0.1851], ["O", 0.8252, 0.3159, 0.7396], ["O", 0.9563, 0.7562, 0.8181], ["O", 0.6267, 0.075, 0.0423], ["O", 0.097, 0.4462, 0.3986], ["O", 0.3083, 0.7322, 0.1788], ["Ga", 0.6499, 0.8088, 0.3463], ["Sc", 0.2406, 0.3837, 0.4774], ["O", 0.2762, 0.2739, 0.0272], ["O", 0.3616, 0.7342, 0.9481], ["Sc", 0.7678, 0.7294, 0.8845], ["Sc", 0.1077, 0.3549, 0.9918], ["O", 0.1893, 0.7074, 0.3886], ["Ga", 0.0412, 0.4602, 0.2439], ["Ga", 0.3453, 0.1398, 0.4079], ["Sc", 0.671, 0.2293, 0.8181], ["O", 0.1658, 0.9077, 0.254], ["O", 0.4611, 0.6564, 0.7333], ["O", 0.1662, 0.5452, 0.1677], ["O", 0.3188, 0.8439, 0.5495], ["Ga", 0.9929, 0.2878, 0.73], ["O", 0.3704, 0.987, 0.3504], ["O", 0.496, 0.2106, 0.874], ["Sc", 0.1919, 0.9065, 0.4282], ["Ga", 0.4484, 0.8917, 0.4639], ["O", 0.5469, 0.9766, 0.5565], ["O", 0.3662, 0.3921, 0.7328], ["O", 0.8929, 0.3898, 0.2999], ["O", 0.4879, 0.7898, 0.3377], ["Ga", 0.743, 0.4227, 0.253], ["Ga", 0.226, 0.7804, 0.8819], ["O", 0.7302, 0.781, 0.2071], ["Ga", 0.6619, 0.2213, 0.1], ["Sc", 0.471, 0.3581, 0.2934], ["O", 0.138, 0.3232, 0.6353], ["O", 0.3647, 0.4607, 0.3833], ["O", 0.6081, 0.1981, 0.6459], ["O", 0.4421, 0.5415, 0.1754], ["Sc", 0.0693, 0.6055, 0.4599], ["O", 0.9987, 0.1401, 0.6485], ["Sc", 0.3613, 0.8997, 0.1806], ["O", 0.5065, 0.1995, 0.3819], ["Sc", 0.9809, 0.8441, 0.9749], ["Ga", 0.498, 0.9909, 0.9811], ["O", 0.7735, 0.2459, 0.9792], ["Sc", 0.6583, 0.9576, 0.7055], ["O", 0.7849, 0.2131, 0.482], ["O", 0.8256, 0.0396, 0.149], ["O", 0.0008, 0.0182, 0.9863], ["Sc", 0.6222, 0.5556, 0.5007], ["O", 0.339, 0.9968, 0.0158], ["Ga", 0.8817, 0.5407, 0.6725], ["Ga", 0.211, 0.2275, 0.1767], ["O", 0.8864, 0.6735, 0.0208], ["Ga", 0.8726, 0.7105, 0.1783], ["O", 0.4176, 0.4775, 0.9517], ["Ga", 0.7323, 0.3311, 0.5958], ["O", 0.9422, 0.6818, 0.5893], ["O", 0.6188, 0.4612, 0.3497], ["O", 0.9727, 0.6249, 0.2807], ["O", 0.1903, 0.0792, 0.4672], ["Sc", 0.1293, 0.7327, 0.2089], ["O", 0.1516, 0.0967, 0.1157], ["O", 0.5342, 0.9091, 0.8406], ["Sc", 0.9397, 0.0458, 0.5185], ["O", 0.8009, 0.885, 0.9621], ["O", 0.2157, 0.5438, 0.5698], ["O", 0.6072, 0.6625, 0.9396], ["O", 0.3335, 0.2291, 0.5485], ["Sc", 0.1844, 0.0759, 0.9303], ["O", 0.978, 0.8361, 0.1623], ["O", 0.712, 0.7161, 0.4646], ["Ga", 0.4243, 0.3136, 0.9793], ["O", 0.9602, 0.1034, 0.344], ["O", 0.6599, 0.973, 0.3309], ["Ga", 0.8068, 0.7842, 0.5777], ["O", 0.7285, 0.4826, 0.1049], ["O", 0.6276, 0.4113, 0.8883], ["O", 0.4624, 0.6301, 0.4915], ["Sc", 0.4206, 0.2228, 0.7054], ["O", 0.7171, 0.7859, 0.7167], ["Sc", 0.828, 0.0597, 0.9679], ["Sc", 0.3377, 0.6767, 0.6058], ["O", 0.5311, 0.8946, 0.1159]]}, "run_times": ["r²SCAN and HSE06 on the channel's crystal in our DFT code (4 atoms): 11 s on 16 vCPUs (Intel Xeon).", "melt, quench and vibrations of the glass with PET-MAD, 6 runs (115 atoms): 1,354 to 2,599 s each on 4 vCPUs (AMD EPYC, Intel Xeon).", "r²SCAN relaxation of the glass in our DFT code, 6 runs (115 atoms): 100 to 635 s each on 16 vCPUs (AMD EPYC, Intel Xeon).", "levels of the glass in our DFT code, once with HSE06 and twice with dielectric-dependent PBE0, 6 runs (115 atoms): 388 to 642 s each on 16 vCPUs (AMD EPYC).", "melt and quench of the insulator on the channel with PET-MAD, 10 runs (297 atoms): 1,052 to 3,020 s each on 16 vCPUs (AMD EPYC, Intel Xeon).", "r²SCAN relaxation of the stack in our DFT code, 10 runs (387 atoms): 368 to 749 s each on 16 vCPUs (AMD EPYC, Intel Xeon)."]}